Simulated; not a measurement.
{"formula": "AgCuSb2Se4", "space_group": "C2", "property": "relaxed structure and formation energy", "method": {"name": "r²SCAN+rVV10", "program": "dft", "known_error": "On compounds with a large volume per atom in our tests, it missed measured formation enthalpies by 0.06 eV per atom and volumes by 1.7% on average. Its competing phases and elements may have used any of our builds. Put on one zero, their energies agreed within 0.13 meV per atom in nine of ten, but about one magnetic run in fifty ended in another state."}, "notes": ["A learned potential took the relaxation's first steps, and DFT finished it. No distortion of lower symmetry was looked for, except any that an order of spins or orbitals brings, so the crystal may be unstable against one.", "The values with spin–orbit coupling rest on a further run, with no atom moved. All the others leave it out.", "The hull is built from a list of measured and predicted phases of these elements, in the same method. Most of those were relaxed by a learned potential and then loosely by DFT, which in a few left the potential's cell as it was.", "In our tests the cohesive energies of 22 transition metals missed by 0.4 eV per atom on average, and a compound carries its elements' errors in proportion.", "A label such as Se1 counts that element's sites, in the structure's order.", "The formation energy is relative to fcc Ag, fcc Cu, rhombohedral Sb and trigonal Se.", "Our list of phases has no other structure of this formula, so none was compared.", "r²SCAN+rVV10 puts Cu's and Ag's filled d levels too high, so such a compound's gap is typically 0.6 to 1.1 eV too narrow, and can close."], "caution": "Some of these results are doubtful; see the notes after them.", "values": {"formation_energy_eV_per_atom": -0.194, "energy_above_hull_meV_per_atom": 45, "cohesive_energy_eV_per_atom": 3.16, "band_gap_eV": 0.0, "states_at_fermi_level_per_eV_per_atom": 0.017, "unenhanced_sommerfeld_coefficient_mJ_per_K2_per_mol_of_atoms": 0.04, "density_g_per_cm3": 6.19, "volume_Å3_per_atom": 24.52, "magnetic_order": "none", "formation_energy_with_spin_orbit_eV_per_atom": -0.188, "band_gap_with_spin_orbit_eV": 0.0, "states_at_fermi_level_with_spin_orbit_per_eV_per_atom": 0.02, "dimensions_of_bonding": 3, "is_polar": true, "nearest_neighbours_Å": {"Cu–Se": 2.43, "Ag–Se": 2.62, "Sb–Se": 2.64}, "neighbours": {"Ag": "4 Se (2 at 2.62 and 2 at 2.73 Å) [AgSe₄, with angles of 91, 111, 124 and 132°]", "Cu": "4 Se (2 at 2.43 and 2 at 2.45 Å) [CuSe₄, with angles of 100, 103, 119 and 134°]", "Sb": "6 Se at 2.64 to 3.43 Å", "Se1": "1 Cu at 2.43 Å, 3 Sb (1 at 2.68, 1 at 2.78 and 1 at 3.43 Å) and 1 Ag at 2.73 Å", "Se2": "1 Cu at 2.45 Å, 1 Ag at 2.62 Å and 3 Sb (1 at 2.64, 1 at 3.09 and 1 at 3.29 Å)"}, "shortest_distances_of_other_pairs_Å": {"Ag–Sb": 3.65, "Cu–Sb": 3.66}, "lowest_mixture_of_other_formulas": [{"formula": "AgSbSe2", "space_group": "C2/c", "share_of_atoms": 0.5, "formation_energy_eV_per_atom": -0.231, "structure_is_by_analogy": true}, {"formula": "CuSbSe2", "space_group": "Pnma", "share_of_atoms": 0.5, "formation_energy_eV_per_atom": -0.246, "structure_is_from": "the Materials Project"}], "energy_above_that_mixture_meV_per_atom": 45}, "structure": {"cell": {"a": 13.141, "b": 4.528, "c": 6.884, "beta": 106.73}, "sites": [["Ag", "2a", 0, 0, 0], ["Cu", "2b", 0, 0.4859, 0.5], ["Sb", "4c", 0.2495, 0.867, 0.7446], ["Se", "4c", 0.1197, 0.7559, 0.3542], ["Se", "4c", 0.119, 0.2735, 0.8095]], "relaxed_in": "r²SCAN+rVV10", "before_relaxation": {"source": "a calculated one from the Alexandria database", "space_group": "C2", "cell": {"a": 13.29, "b": 4.649, "c": 6.941, "beta": 107.12}, "sites": [["Ag", "2a", 0, 0, 0], ["Cu", "2b", 0, 0.4752, 0.5], ["Sb", "4c", 0.2497, 0.8418, 0.745], ["Se", "4c", 0.1197, 0.7311, 0.3501], ["Se", "4c", 0.1213, 0.2523, 0.8087]]}}, "notes_on_the_results": {"notes": ["The states at the Fermi level are averaged over about 0.1 eV. The mesh of k-points doesn't resolve so few, so they and the Sommerfeld coefficient are only rough.", "Through its 4 Se, Ag shares edges with 2 Sb, and corners with 4 Cu and 8 Sb. Through its 4 Se, Cu shares edges with 2 Sb, and corners with 4 Ag and 8 Sb. Through its 6 Se, Sb shares edges with 1 Ag, 1 Cu and 6 Sb, and corners with 4 Ag and 4 Cu.", "No moments survive from a start with parallel spins.", "Any gap is under 0.05 eV, as the valence and conduction bands touch or nearly do. They are at most 0.02 eV apart.", "With spin–orbit coupling it has no gap, as the valence and conduction bands overlap by at least 0.03 eV."]}, "run_times": {"relaxation_and_ground_state": ["The learned potential PET-MAD, first guess at the structure, which DFT may not use (8 atoms): 15 s on 4 vCPUs (AMD EPYC).", "r²SCAN+rVV10 single point, 4 runs (8 atoms): from 17 s (72 k-points, light settings) to 36 s (225 k-points) on 4 vCPUs (AMD EPYC), summing to 1.8 min.", "r²SCAN+rVV10 single point (8 atoms, 256 k-points): 10 s on 16 vCPUs (AMD EPYC).", "r²SCAN+rVV10 relaxation (8 atoms, 100 k-points, 10 steps): 28 s on 16 vCPUs (AMD EPYC).", "r²SCAN+rVV10 single point with band energies, 2 runs (8 atoms, 135 k-points): 13 s (bands at 59 k-points) and 21 s (bands at 198 k-points) on 16 vCPUs (AMD EPYC).", "r²SCAN+rVV10 single point with band energies, 2 runs (8 atoms, 135 k-points): 34 s (bands at 14 k-points) and 46 s (bands at 35 k-points) on 4 vCPUs (AMD EPYC).", "r²SCAN+rVV10 single point with density of states (8 atoms, 135 k-points, 1,080-point k-mesh for the density of states): 34 s on 16 vCPUs (AMD EPYC).", "r²SCAN+rVV10+SOC single point with density of states (8 atoms, 135 k-points, 1,080-point k-mesh for the density of states): 3.3 min on 16 vCPUs (AMD EPYC).", "r²SCAN+rVV10+SOC single point with band energies (8 atoms, 135 k-points, bands at 13 k-points): 28 s on 16 vCPUs (AMD EPYC).", "Together these used 1.7 vCPU-hours."]}}